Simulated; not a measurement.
{"material": "amorphous La₁O₀.₉₁N₀.₃₉ on InGaAs₂", "family": "amorphous insulators on silicon, germanium and other cubic channels", "design": {"channel": "InGaAs2", "host": "La", "guest": null, "share": 0.4, "nitrogen": 0.3}, "what": "one periodic stack of amorphous La₁O₀.₉₁N₀.₃₉ and InGaAs₂(001), with two interfaces", "formula": "Ga24In24La55As40N25O57", "method": "A stack is periodic, with two abrupt interfaces on InGaAs₂(001), and has no native oxide, interlayer, hydrogen or fixed charge. Both of the channel's faces end in Ga and In. The insulator has just enough extra anions to take the electrons of the faces' cut bonds. The channel is an unstrained, ordered cell of eight atoms, and not a random alloy. The insulator was melted and quenched between the faces by the learned potential PET-MAD, with every mass set to 25 u, under restraints that keep the channel whole, its back bonds free of anions, the anions apart and the film unpolarised. Then r²SCAN relaxed it for up to about eight steps at one k-point, with the channel's inner planes held, and lined up the two sides by the potentials at their atoms. The insulator's edges are medians over 6 cells of the glass alone, which PET-MAD quenched and r²SCAN relaxed. They are from PBE0 with 1/ε∞ of exact exchange, in one snapshot of PET-MAD's zero-point and 300 K vibrations. The channel's edges are HSE06's at r²SCAN's lattice, with the valence edge raised as spin–orbit coupling raises r²SCAN's. The code is our DFT code, but for the channel's lattice and spin–orbit shift and the glass's ε∞, which are VASP's.", "check_against_measurements": {"summary": "This method failed its check, against internal photoemission from one group on 12 channels and photoemission from seven groups on silicon. Between channels, a change in the insulator's conduction edge over the channel's valence edge was 0.68 eV off (root mean square), where 0.5 was allowed and predicting no change gives 0.70. A change of insulator was 0.69 eV off for electrons, against 0.64, and 0.87 for holes, against 0.92. Without silica, both were about twice as far off as predicting no change. Against internal photoemission, the conduction edges of insulators other than silica lay 0.5 eV too low on silicon, on average, and 0.5 eV too high on germanium. Barriers for holes were 0.7 eV too high on average, and Al₂O₃'s and HfO₂'s on silicon 0.9 to 2.3 eV too high. Nine of the alloy channels weren't compared, SiGe among them. The channel's gap, which the barrier for electrons subtracts, is unchecked, as are the density, the permittivity and the bonds.", "properties": {}}, "caveats": ["The potential feels no long-range field, and it sets where the ions near the interface end up, and so the interface's dipole. Melting eight pairs again in r²SCAN moved their mean barriers by up to 0.7 eV, and the standard errors leave that out.", "A stack has a gap if r²SCAN gives it over 0.3 eV at its one k-point. The others are averaged in, and the mean is unsound if they are the majority.", "By our own rule, a cell is partly crystallised if its cations' strongest Bragg peak is over half a perfect crystal's. Glassy ones have 0.15 to 0.4 of it, and some lie between.", "The hybrid's gaps of these glasses can miss those of real films by about 2 eV either way. Silica's is 9.9 eV against a measured 8.9 (Afanas'ev and Stesmans, 2000)."], "this_stack": {"electron_barrier_ev": 1.782, "hole_barrier_ev": 0.498, "r2scan_gap_at_one_k_point_ev": 1.0}, "mean_of_all_stacks": {"electron_barrier_ev": 1.502, "hole_barrier_ev": 0.777, "percent_with_a_gap": 100.0}, "partly_crystallised": false, "strongest_bragg_peak_of_the_cations": 0.177, "mean_atom_of_the_channel_faces": {"bonds_to_insulator_anions": 1.812, "bonds_to_insulator_cations": 0.0, "bonds_along_the_face": 0.0, "share_with_under_four_bonds": 0.188}, "largest_force_left_ev_angstrom": 0.253, "quench_ps": 13.8, "structure_from_learned_potential": {"lattice_angstrom": [[11.782, 0.0, 0.0], [0.0, 11.782, 0.0], [0.0, 0.0, 35.951]], "sites_fractional": [["Ga", 0.0045, 0.9878, 0.4208], ["In", 0.2136, 0.2057, 0.4137], ["Ga", 0.0098, 0.5184, 0.4139], ["In", 0.2253, 0.721, 0.4137], ["Ga", 0.5072, 0.9869, 0.4182], ["In", 0.8124, 0.3029, 0.408], ["Ga", 0.5257, 0.4973, 0.4008], ["In", 0.7903, 0.7818, 0.4156], ["As", 0.1148, 0.3704, 0.3727], ["As", 0.3927, 0.1276, 0.3729], ["As", 0.1185, 0.874, 0.3732], ["As", 0.3861, 0.6219, 0.3692], ["As", 0.637, 0.3677, 0.3654], ["As", 0.8953, 0.1247, 0.373], ["As", 0.618, 0.8659, 0.3747], ["As", 0.8911, 0.6347, 0.3712], ["Ga", 0.0022, 0.25, 0.3286], ["In", 0.2549, 0.0022, 0.3303], ["Ga", 0.0051, 0.7543, 0.3285], ["In", 0.2461, 0.4929, 0.3282], ["Ga", 0.4953, 0.2447, 0.3266], ["In", 0.7478, 0.0038, 0.3313], ["Ga", 0.5029, 0.752, 0.3285], ["In", 0.7605, 0.5119, 0.3266], ["As", 0.1151, 0.125, 0.2867], ["As", 0.385, 0.375, 0.2867], ["As", 0.1151, 0.625, 0.2867], ["As", 0.385, 0.875, 0.2867], ["As", 0.6151, 0.125, 0.2867], ["As", 0.885, 0.375, 0.2867], ["As", 0.6151, 0.625, 0.2867], ["As", 0.885, 0.875, 0.2867], ["Ga", 0.0, 0.0, 0.2458], ["In", 0.25, 0.25, 0.2458], ["Ga", 0.0, 0.5, 0.2458], ["In", 0.25, 0.75, 0.2458], ["Ga", 0.5, 0.0, 0.2458], ["In", 0.75, 0.25, 0.2458], ["Ga", 0.5, 0.5, 0.2458], ["In", 0.75, 0.75, 0.2458], ["As", 0.1151, 0.375, 0.2048], ["As", 0.385, 0.125, 0.2048], ["As", 0.1151, 0.875, 0.2048], ["As", 0.385, 0.625, 0.2048], ["As", 0.6151, 0.375, 0.2048], ["As", 0.885, 0.125, 0.2048], ["As", 0.6151, 0.875, 0.2048], ["As", 0.885, 0.625, 0.2048], ["Ga", 0.0, 0.25, 0.1639], ["In", 0.25, 0.0, 0.1639], ["Ga", 0.0, 0.75, 0.1639], ["In", 0.25, 0.5, 0.1639], ["Ga", 0.5, 0.25, 0.1639], ["In", 0.75, 0.0, 0.1639], ["Ga", 0.5, 0.75, 0.1639], ["In", 0.75, 0.5, 0.1639], ["As", 0.1151, 0.125, 0.1229], ["As", 0.385, 0.375, 0.1229], ["As", 0.1151, 0.625, 0.1229], ["As", 0.385, 0.875, 0.1229], ["As", 0.6151, 0.125, 0.1229], ["As", 0.885, 0.375, 0.1229], ["As", 0.6151, 0.625, 0.1229], ["As", 0.885, 0.875, 0.1229], ["Ga", 0.0038, 0.0023, 0.0806], ["In", 0.2568, 0.2423, 0.0814], ["Ga", 0.002, 0.498, 0.0827], ["In", 0.2525, 0.7475, 0.0795], ["Ga", 0.4981, 0.0012, 0.0818], ["In", 0.7449, 0.2547, 0.0812], ["Ga", 0.4979, 0.4999, 0.082], ["In", 0.754, 0.7484, 0.0815], ["As", 0.1182, 0.3721, 0.0429], ["As", 0.3863, 0.1157, 0.0364], ["As", 0.1189, 0.8771, 0.0371], ["As", 0.3937, 0.6232, 0.0382], ["As", 0.6052, 0.3729, 0.0375], ["As", 0.8917, 0.1432, 0.0398], ["As", 0.6172, 0.8796, 0.0396], ["As", 0.8977, 0.6256, 0.0373], ["Ga", 0.027, 0.2456, 0.9962], ["In", 0.2355, 0.008, 0.991], ["Ga", 0.9835, 0.7802, 0.9944], ["In", 0.2697, 0.4717, 0.0025], ["Ga", 0.4713, 0.2636, 0.9937], ["In", 0.7912, 0.9778, 0.0091], ["Ga", 0.5303, 0.7372, 0.9964], ["In", 0.7098, 0.5484, 0.0111], ["O", 0.5082, 0.4964, 0.8983], ["O", 0.6319, 0.8984, 0.9139], ["N", 0.0219, 0.8493, 0.6412], ["N", 0.5345, 0.4955, 0.6755], ["La", 0.8824, 0.5162, 0.8443], ["N", 0.1275, 0.6828, 0.5717], ["La", 0.4214, 0.3656, 0.5283], ["N", 0.625, 0.6342, 0.9684], ["O", 0.3083, 0.334, 0.8838], ["O", 0.5416, 0.212, 0.9512], ["La", 0.8027, 0.1498, 0.673], ["La", 0.8433, 0.7927, 0.6774], ["N", 0.7147, 0.6735, 0.7125], ["N", 0.1211, 0.5913, 0.4428], ["La", 0.9153, 0.8544, 0.8226], ["La", 0.8148, 0.1056, 0.4764], ["La", 0.3412, 0.8544, 0.7581], ["La", 0.1527, 0.7037, 0.6599], ["La", 0.4234, 0.5009, 0.7374], ["N", 0.2961, 0.0203, 0.9353], ["O", 0.4755, 0.3419, 0.8204], ["O", 0.8831, 0.3596, 0.8054], ["La", 0.6716, 0.6768, 0.7778], ["O", 0.227, 0.5507, 0.9526], ["N", 0.7223, 0.8775, 0.8062], ["La", 0.1926, 0.3584, 0.8364], ["N", 0.2171, 0.9863, 0.7249], ["La", 0.2234, 0.194, 0.7228], ["O", 0.4781, 0.6597, 0.7796], ["O", 0.6656, 0.864, 0.6509], ["La", 0.4922, 0.2659, 0.8841], ["O", 0.0797, 0.3826, 0.7356], ["La", 0.0409, 0.3731, 0.6707], ["O", 0.0096, 0.4347, 0.5503], ["N", 0.9792, 0.0323, 0.7887], ["O", 0.1431, 0.884, 0.8667], ["O", 0.2154, 0.2789, 0.5412], ["La", 0.9295, 0.6028, 0.5902], ["O", 0.681, 0.3244, 0.8752], ["N", 0.8753, 0.8783, 0.9721], ["N", 0.0984, 0.0962, 0.4451], ["La", 0.2042, 0.224, 0.9275], ["La", 0.349, 0.9119, 0.8761], ["O", 0.1243, 0.1846, 0.87], ["O", 0.9648, 0.6575, 0.812], ["La", 0.7732, 0.7716, 0.9263], ["O", 0.8089, 0.1584, 0.6073], ["O", 0.0202, 0.718, 0.7128], ["N", 0.5895, 0.5084, 0.5297], ["O", 0.2824, 0.5192, 0.5161], ["La", 0.1065, 0.5925, 0.7533], ["La", 0.0401, 0.5327, 0.935], ["La", 0.5845, 0.5318, 0.596], ["O", 0.6262, 0.4639, 0.7554], ["O", 0.684, 0.5473, 0.8289], ["O", 0.2856, 0.8956, 0.635], ["N", 0.2279, 0.8907, 0.5313], ["La", 0.0502, 0.8763, 0.575], ["La", 0.5015, 0.0044, 0.9488], ["O", 0.2293, 0.2093, 0.7916], ["O", 0.521, 0.2023, 0.513], ["O", 0.8418, 0.9627, 0.7101], ["O", 0.7464, 0.6197, 0.6173], ["La", 0.7929, 0.8208, 0.5042], ["La", 0.5501, 0.7098, 0.6725], ["La", 0.7176, 0.4711, 0.48], ["La", 0.4365, 0.1573, 0.7859], ["La", 0.2453, 0.0511, 0.4887], ["O", 0.716, 0.2854, 0.4589], ["N", 0.3141, 0.1568, 0.661], ["O", 0.1266, 0.3061, 0.6151], ["La", 0.0834, 0.3296, 0.4956], ["O", 0.0957, 0.0722, 0.5939], ["N", 0.294, 0.2872, 0.4621], ["N", 0.8725, 0.8976, 0.8839], ["O", 0.8366, 0.5646, 0.9099], ["O", 0.0342, 0.3391, 0.9549], ["La", 0.6659, 0.8467, 0.5885], ["N", 0.4557, 0.3204, 0.5937], ["O", 0.1597, 0.7866, 0.7821], ["O", 0.0764, 0.5125, 0.8717], ["N", 0.4016, 0.0001, 0.4566], ["O", 0.8503, 0.3423, 0.6704], ["N", 0.5162, 0.4698, 0.4514], ["La", 0.1317, 0.0136, 0.6572], ["La", 0.5127, 0.2323, 0.4477], ["La", 0.3945, 0.6312, 0.9307], ["O", 0.6008, 0.1583, 0.6543], ["O", 0.3422, 0.3317, 0.9758], ["O", 0.495, 0.0618, 0.8833], ["La", 0.4554, 0.5529, 0.8359], ["O", 0.6248, 0.1317, 0.8088], ["La", 0.5133, 0.6621, 0.4885], ["O", 0.588, 0.8035, 0.5245], ["La", 0.6795, 0.9981, 0.8595], ["N", 0.5094, 0.9922, 0.5833], ["O", 0.0965, 0.1188, 0.9747], ["La", 0.7213, 0.477, 0.6999], ["O", 0.3344, 0.697, 0.4621], ["O", 0.0337, 0.7366, 0.9464], ["O", 0.8708, 0.7819, 0.5615], ["O", 0.4356, 0.8289, 0.7028], ["O", 0.5092, 0.7129, 0.603], ["O", 0.2598, 0.6108, 0.7165], ["N", 0.7373, 0.0046, 0.5239], ["La", 0.0388, 0.9128, 0.7391], ["La", 0.9715, 0.2215, 0.5787], ["La", 0.1779, 0.4761, 0.5804], ["N", 0.8864, 0.9077, 0.4485], ["La", 0.2765, 0.1815, 0.5954], ["O", 0.4395, 0.808, 0.9614], ["La", 0.1486, 0.0523, 0.8233], ["O", 0.3464, 0.9842, 0.814], ["O", 0.7136, 0.6746, 0.4627], ["O", 0.9094, 0.4221, 0.4411], ["La", 0.9513, 0.2311, 0.7617], ["La", 0.3619, 0.8443, 0.5806], ["O", 0.027, 0.1613, 0.695], ["N", 0.0596, 0.5441, 0.6366], ["La", 0.6997, 0.0159, 0.7571], ["O", 0.7721, 0.2045, 0.7409], ["La", 0.5389, 0.9976, 0.5096], ["La", 0.183, 0.7004, 0.5073], ["La", 0.6141, 0.1631, 0.5856], ["La", 0.1676, 0.6842, 0.8429], ["La", 0.6803, 0.4555, 0.9203], ["La", 0.0313, 0.9289, 0.9203], ["N", 0.3525, 0.7038, 0.8718], ["O", 0.392, 0.306, 0.7297], ["O", 0.9531, 0.2079, 0.5151], ["O", 0.6246, 0.0655, 0.446], ["O", 0.2548, 0.5338, 0.8084], ["La", 0.4666, 0.3009, 0.664], ["La", 0.6777, 0.3385, 0.8038], ["La", 0.4508, 0.0011, 0.6721], ["La", 0.2972, 0.4793, 0.4461], ["O", 0.5032, 0.0409, 0.7387]]}, "structure_after_r2scan": {"lattice_angstrom": [[11.782, 0.0, 0.0], [0.0, 11.782, 0.0], [0.0, 0.0, 35.951]], "sites_fractional": [["Ga", 0.9998, 0.9809, 0.4191], ["In", 0.2066, 0.2004, 0.4146], ["Ga", 0.0, 0.517, 0.4117], ["In", 0.2136, 0.7218, 0.4167], ["Ga", 0.4995, 0.9818, 0.4179], ["In", 0.8004, 0.3035, 0.4057], ["Ga", 0.5148, 0.4974, 0.3982], ["In", 0.7821, 0.7782, 0.4128], ["As", 0.1102, 0.3671, 0.3721], ["As", 0.3882, 0.1257, 0.3721], ["As", 0.1156, 0.8704, 0.3721], ["As", 0.379, 0.6297, 0.3697], ["As", 0.6281, 0.3682, 0.3627], ["As", 0.891, 0.1268, 0.3721], ["As", 0.6119, 0.8666, 0.3729], ["As", 0.8875, 0.6354, 0.3686], ["Ga", 0.9993, 0.2481, 0.3284], ["In", 0.2528, 0.9999, 0.3306], ["Ga", 0.0043, 0.753, 0.3277], ["In", 0.2455, 0.4927, 0.3294], ["Ga", 0.4919, 0.2421, 0.3266], ["In", 0.7464, 0.0032, 0.3318], ["Ga", 0.5006, 0.7509, 0.3282], ["In", 0.7578, 0.51, 0.3263], ["As", 0.1151, 0.125, 0.2867], ["As", 0.385, 0.375, 0.2867], ["As", 0.1151, 0.625, 0.2867], ["As", 0.385, 0.875, 0.2867], ["As", 0.6151, 0.125, 0.2867], ["As", 0.885, 0.375, 0.2867], ["As", 0.6151, 0.625, 0.2867], ["As", 0.885, 0.875, 0.2867], ["Ga", 0.0, 0.0, 0.2458], ["In", 0.25, 0.25, 0.2458], ["Ga", 0.0, 0.5, 0.2458], ["In", 0.25, 0.75, 0.2458], ["Ga", 0.5, 0.0, 0.2458], ["In", 0.75, 0.25, 0.2458], ["Ga", 0.5, 0.5, 0.2458], ["In", 0.75, 0.75, 0.2458], ["As", 0.1151, 0.375, 0.2048], ["As", 0.385, 0.125, 0.2048], ["As", 0.1151, 0.875, 0.2048], ["As", 0.385, 0.625, 0.2048], ["As", 0.6151, 0.375, 0.2048], ["As", 0.885, 0.125, 0.2048], ["As", 0.6151, 0.875, 0.2048], ["As", 0.885, 0.625, 0.2048], ["Ga", 0.0, 0.25, 0.1639], ["In", 0.25, 0.0, 0.1639], ["Ga", 0.0, 0.75, 0.1639], ["In", 0.25, 0.5, 0.1639], ["Ga", 0.5, 0.25, 0.1639], ["In", 0.75, 0.0, 0.1639], ["Ga", 0.5, 0.75, 0.1639], ["In", 0.75, 0.5, 0.1639], ["As", 0.1151, 0.125, 0.1229], ["As", 0.385, 0.375, 0.1229], ["As", 0.1151, 0.625, 0.1229], ["As", 0.385, 0.875, 0.1229], ["As", 0.6151, 0.125, 0.1229], ["As", 0.885, 0.375, 0.1229], ["As", 0.6151, 0.625, 0.1229], ["As", 0.885, 0.875, 0.1229], ["Ga", 0.0028, 0.0015, 0.081], ["In", 0.2534, 0.2449, 0.0821], ["Ga", 0.9995, 0.4998, 0.0825], ["In", 0.2517, 0.7482, 0.0796], ["Ga", 0.4962, 0.0012, 0.082], ["In", 0.7422, 0.2572, 0.0818], ["Ga", 0.4976, 0.5001, 0.082], ["In", 0.7528, 0.7482, 0.0812], ["As", 0.1126, 0.371, 0.0439], ["As", 0.3771, 0.1124, 0.0387], ["As", 0.1128, 0.874, 0.0381], ["As", 0.3917, 0.6218, 0.0389], ["As", 0.6016, 0.3714, 0.0381], ["As", 0.8867, 0.1412, 0.0421], ["As", 0.6114, 0.8767, 0.0398], ["As", 0.8906, 0.6225, 0.0367], ["Ga", 0.0147, 0.244, 0.9985], ["In", 0.2248, 0.0078, 0.9922], ["Ga", 0.976, 0.7783, 0.9953], ["In", 0.2652, 0.4692, 0.0041], ["Ga", 0.4644, 0.2583, 0.9972], ["In", 0.7846, 0.9784, 0.0102], ["Ga", 0.5264, 0.7329, 0.9959], ["In", 0.7045, 0.5427, 0.0073], ["O", 0.4805, 0.5028, 0.8976], ["O", 0.6209, 0.9004, 0.9152], ["N", 0.9982, 0.8425, 0.6412], ["N", 0.5082, 0.4977, 0.6843], ["La", 0.8809, 0.5173, 0.8431], ["N", 0.1651, 0.6797, 0.579], ["La", 0.386, 0.3456, 0.5287], ["N", 0.6212, 0.6362, 0.9662], ["O", 0.2871, 0.3426, 0.892], ["O", 0.5312, 0.1968, 0.9562], ["La", 0.7653, 0.1558, 0.6745], ["La", 0.8269, 0.7912, 0.6817], ["N", 0.6935, 0.6697, 0.718], ["N", 0.1071, 0.5917, 0.4411], ["La", 0.8942, 0.8608, 0.8239], ["La", 0.8104, 0.1035, 0.4733], ["La", 0.338, 0.8528, 0.7609], ["La", 0.1327, 0.698, 0.6599], ["La", 0.3941, 0.5004, 0.7411], ["N", 0.2791, 0.0194, 0.9364], ["O", 0.4358, 0.3351, 0.8273], ["O", 0.8513, 0.3622, 0.8049], ["La", 0.6511, 0.6809, 0.7819], ["O", 0.2133, 0.549, 0.956], ["N", 0.7021, 0.8808, 0.8087], ["La", 0.1963, 0.3598, 0.8387], ["N", 0.1994, 0.9968, 0.7217], ["La", 0.1926, 0.21, 0.7245], ["O", 0.4566, 0.6842, 0.7799], ["O", 0.6567, 0.8457, 0.6512], ["La", 0.4706, 0.2706, 0.8926], ["O", 0.0486, 0.3816, 0.7363], ["La", 0.0022, 0.3724, 0.6703], ["O", 0.996, 0.4452, 0.5512], ["N", 0.961, 0.0334, 0.7899], ["O", 0.1317, 0.8858, 0.8685], ["O", 0.1975, 0.2496, 0.5399], ["La", 0.9089, 0.5989, 0.5891], ["O", 0.6569, 0.3181, 0.8769], ["N", 0.8708, 0.8798, 0.9738], ["N", 0.0957, 0.084, 0.4439], ["La", 0.1849, 0.2262, 0.9303], ["La", 0.3336, 0.9152, 0.8772], ["O", 0.1131, 0.1891, 0.8726], ["O", 0.9505, 0.6621, 0.8107], ["La", 0.7674, 0.7782, 0.927], ["O", 0.7705, 0.1683, 0.6086], ["O", 0.0052, 0.7169, 0.7148], ["N", 0.5697, 0.5122, 0.5262], ["O", 0.2344, 0.4896, 0.5136], ["La", 0.0827, 0.5833, 0.7532], ["La", 0.0297, 0.5327, 0.9348], ["La", 0.56, 0.5325, 0.59], ["O", 0.5907, 0.4736, 0.7669], ["O", 0.6712, 0.5503, 0.8417], ["O", 0.2513, 0.9512, 0.6273], ["N", 0.2071, 0.8868, 0.5303], ["La", 0.0456, 0.8766, 0.576], ["La", 0.4889, 0.0003, 0.9501], ["O", 0.2068, 0.2111, 0.7938], ["O", 0.5043, 0.1959, 0.5124], ["O", 0.8236, 0.963, 0.711], ["O", 0.7222, 0.6259, 0.6047], ["La", 0.7931, 0.8131, 0.5012], ["La", 0.5285, 0.7076, 0.6744], ["La", 0.7029, 0.4673, 0.4783], ["La", 0.4114, 0.1569, 0.7883], ["La", 0.239, 0.0419, 0.4894], ["O", 0.7067, 0.2838, 0.4561], ["N", 0.2754, 0.1835, 0.6647], ["O", 0.0849, 0.2994, 0.6146], ["La", 0.0737, 0.3366, 0.4988], ["O", 0.0457, 0.0695, 0.5953], ["N", 0.2905, 0.2821, 0.4608], ["N", 0.8646, 0.9068, 0.8855], ["O", 0.8416, 0.578, 0.9079], ["O", 0.0192, 0.3381, 0.9576], ["La", 0.6451, 0.8363, 0.589], ["N", 0.4188, 0.3156, 0.5938], ["O", 0.1512, 0.7935, 0.7825], ["O", 0.0677, 0.5143, 0.8707], ["N", 0.3967, 0.9774, 0.4567], ["O", 0.8094, 0.3502, 0.6717], ["N", 0.5026, 0.4664, 0.4478], ["La", 0.0748, 0.0196, 0.6597], ["La", 0.5047, 0.2315, 0.4475], ["La", 0.373, 0.6334, 0.9315], ["O", 0.5598, 0.1574, 0.6566], ["O", 0.3409, 0.3315, 0.9776], ["O", 0.4799, 0.067, 0.8854], ["La", 0.4351, 0.5594, 0.836], ["O", 0.6058, 0.1321, 0.8093], ["La", 0.5069, 0.6668, 0.4845], ["O", 0.592, 0.7955, 0.5215], ["La", 0.6642, 0.0077, 0.8616], ["N", 0.4989, 0.979, 0.5782], ["O", 0.0826, 0.1157, 0.978], ["La", 0.6881, 0.4696, 0.7095], ["O", 0.3137, 0.6855, 0.4666], ["O", 0.0266, 0.7353, 0.9481], ["O", 0.9047, 0.7588, 0.5501], ["O", 0.3899, 0.8187, 0.698], ["O", 0.4859, 0.7115, 0.6039], ["O", 0.2298, 0.5884, 0.7149], ["N", 0.7422, 0.9949, 0.5191], ["La", 0.0341, 0.9087, 0.7425], ["La", 0.9335, 0.2199, 0.5772], ["La", 0.1641, 0.4743, 0.5861], ["N", 0.878, 0.9039, 0.4439], ["La", 0.2358, 0.167, 0.5998], ["O", 0.4288, 0.8046, 0.9639], ["La", 0.1273, 0.057, 0.8259], ["O", 0.3242, 0.9882, 0.816], ["O", 0.7058, 0.6721, 0.4574], ["O", 0.894, 0.425, 0.4367], ["La", 0.9216, 0.2282, 0.7619], ["La", 0.3359, 0.8418, 0.5824], ["O", 0.9821, 0.1707, 0.6949], ["N", 0.036, 0.5427, 0.6366], ["La", 0.6758, 0.0128, 0.7584], ["O", 0.7405, 0.2076, 0.7417], ["La", 0.5404, 0.9905, 0.5089], ["La", 0.1617, 0.6893, 0.5121], ["La", 0.5769, 0.1587, 0.5892], ["La", 0.1524, 0.6909, 0.8416], ["La", 0.6666, 0.4871, 0.9079], ["La", 0.023, 0.9334, 0.9222], ["N", 0.3354, 0.7054, 0.8719], ["O", 0.3714, 0.3003, 0.7344], ["O", 0.9283, 0.2205, 0.5131], ["O", 0.6161, 0.0645, 0.4431], ["O", 0.2438, 0.5368, 0.8069], ["La", 0.4342, 0.3091, 0.6645], ["La", 0.6527, 0.3333, 0.8099], ["La", 0.3878, 0.0082, 0.6782], ["La", 0.2828, 0.4769, 0.4474], ["O", 0.4741, 0.0167, 0.7441]]}, "definitions": "The barrier for holes is the channel's valence edge less the insulator's, and that for electrons is the insulator's conduction edge less the channel's. By our own rule, the glass's valence edge passes over one filled level for every 20 anions, which in oxides usually puts it 0.2 to 0.7 eV under the highest, and with nitrogen can put it further. Its conduction edge passes over up to as many empty levels that are spread over fewer than ten atoms.", "run_times": ["r²SCAN and HSE06 on the channel's crystal in our DFT code (8 atoms): 279 s on 16 vCPUs (AMD EPYC).", "melt, quench and vibrations of the glass with PET-MAD, 6 runs (92 atoms): 809 to 1,671 s each on 4 vCPUs (AMD EPYC, Intel Xeon).", "r²SCAN relaxation of the glass in our DFT code, 6 runs (92 atoms): 412 to 1,314 s each on 16 vCPUs (AMD EPYC).", "levels of the glass in our DFT code, once with HSE06 and twice with dielectric-dependent PBE0, 6 runs (92 atoms): 327 to 481 s each on 16 vCPUs (AMD EPYC).", "melt and quench of the insulator on the channel with PET-MAD, 10 runs (225 atoms): 472 to 1,448 s each on 16 vCPUs (AMD EPYC, Intel Xeon).", "r²SCAN relaxation of the stack in our DFT code, 10 runs (225 atoms): 410 to 876 s each on 16 vCPUs (AMD EPYC, Intel Xeon)."]}